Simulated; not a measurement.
{"formula": "SrMn2O4", "space_group": "Pbcm", "property": "band gap", "method": {"name": "HSE06, without phonons or spin–orbit coupling", "program": "dft", "known_error": "In our tests on 44 magnetic insulators of 3d metals, HSE06 missed the measured gap, mostly an edge of absorption, by 0.7 eV on average, and was usually too wide."}, "notes": ["Whether the gap is direct is judged in the zone of the magnetic cell, which is twice as large as the crystal's primitive cell and folds its bands.", "Excitations within a partly filled d shell can absorb light far below this gap.", "The remaining notes are on the crystal's structure and ground state.", "r²SCAN+U can choose the wrong magnetic order, or give one to a crystal that really has none."], "caution": "The crystal's structure or ground state is in some doubt; see the notes after the results.", "structure": {"cell": {"a": 3.313, "b": 10.215, "c": 9.889}, "sites": [["Sr", "4d", 0.1788, 0.1512, 0.25], ["Mn", "8e", 0.2981, 0.6084, 0.5685], ["O", "4c", 0.042, 0.25, 0], ["O", "4d", 0.3069, 0.8293, 0.25], ["O", "8e", 0.3017, 0.524, 0.1032]], "relaxed_in": "r²SCAN+U (U = 1.7 eV on Mn)", "starting_structure": "a guess, made by putting other elements into another crystal's structure, and relaxing or resizing it with learned potentials"}, "values": {"band_gap_eV": 4.01, "gap_type": "indirect, but nearly direct", "least_direct_gap_eV": 4.03, "sizes_of_the_largest_moments_within_atomic_spheres_μB": {"Mn": 3.28}}, "ground_state": {"method": "r²SCAN+U", "program": "dft", "energy_above_hull_meV_per_atom": 6, "band_gap_eV": 2.63, "magnetic_order": "antiferromagnetic"}, "notes_on_the_results": {"notes": ["The remaining notes are on the crystal's structure and ground state.", "In rougher runs, whose k-points may differ, another magnetic order lies only 0.4 meV per Mn above the one that is given, and has a gap in r²SCAN+U that is about 0.4 eV narrower."]}, "run_times": {"this_property": ["HSE06 single point with band energies (56 atoms, 12 k-points, bands at 7 k-points, spin-polarised): 1.9 min on 32 vCPUs (Intel Xeon)."]}}